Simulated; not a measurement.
{"formula": "LaGa2Ge2", "space_group": "P-3m1", "property": "relaxed structure and formation energy", "method": {"name": "r²SCAN", "program": "dft", "known_error": "On alloys and other crystals with few anions or none in our tests, it missed measured formation enthalpies by 0.05 eV per atom and volumes by 1.5% on average. Its competing phases and elements may have used any of our builds. Put on one zero, their energies agreed within 0.13 meV per atom in nine of ten, but about one magnetic run in fifty ended in another state."}, "notes": ["A learned potential took the relaxation's first steps, and DFT finished it. No distortion of lower symmetry was looked for, except any that an order of spins or orbitals brings, so the crystal may be unstable against one.", "The hull is built from a list of measured and predicted phases of these elements, in the same method. Most of those were relaxed by a learned potential and then loosely by DFT, which in a few left the potential's cell as it was.", "The states at the Fermi level are averaged over about 0.1 eV.", "The formation energy is relative to double hcp La, α-Ga and diamond Ge.", "Our list of phases has no other structure of this formula, so none was compared."], "structure": {"cell": {"a": 4.402, "c": 6.797}, "sites": [["La", "1a", 0, 0, 0], ["Ga", "2d", "1/3", "2/3", 0.3506], ["Ge", "2d", "1/3", "2/3", 0.7244]], "relaxed_in": "r²SCAN", "before_relaxation": {"source": "a calculated one from the Alexandria database", "space_group": "P-3m1", "cell": {"a": 4.427, "c": 6.826}, "sites": [["La", "1a", 0, 0, 0], ["Ga", "2d", "1/3", "2/3", 0.3493], ["Ge", "2d", "1/3", "2/3", 0.7299]]}}, "values": {"formation_energy_eV_per_atom": -0.493, "energy_above_hull_meV_per_atom": 38, "cohesive_energy_eV_per_atom": 3.97, "band_gap_eV": 0.0, "states_at_fermi_level_per_eV_per_atom": 0.34, "unenhanced_sommerfeld_coefficient_mJ_per_K2_per_mol_of_atoms": 0.8, "density_g_per_cm3": 6.17, "volume_Å3_per_atom": 22.82, "magnetic_order": "none", "dimensions_of_bonding": 3, "is_polar": false, "nearest_neighbours_Å": {"Ga–Ge": 2.54, "La–Ge": 3.16}, "neighbours": {"La": "6 Ge at 3.16 Å and 6 Ga at 3.48 Å", "Ga": "4 Ge (1 at 2.54 and 3 at 2.59 Å), 3 Ga at 3.25 Å and 3 La at 3.48 Å", "Ge": "4 Ga (1 at 2.54 and 3 at 2.59 Å) and 3 La at 3.16 Å"}, "shortest_distances_of_other_pairs_Å": {"Ge–Ge": 3.97}, "lowest_mixture_of_other_formulas": [{"formula": "LaGa3", "space_group": "C2/m", "share_of_atoms": 0.4, "formation_energy_eV_per_atom": -0.682, "structure_is_by_analogy": true}, {"formula": "LaGaGe", "space_group": "P3m1", "share_of_atoms": 0.3, "formation_energy_eV_per_atom": -0.86, "structure_is_from": "Alexandria"}, {"formula": "Ge", "share_of_atoms": 0.3}], "energy_above_that_mixture_meV_per_atom": 38}, "notes_on_the_results": {"notes": ["The relaxed crystal is itself among the listed phases, one built by analogy with a form of LaAl₂Ge₂.", "No moments survive from a start with parallel spins."]}, "run_times": {"relaxation_and_ground_state": ["The learned potential PET-MAD, first guess at the structure, which DFT may not use (5 atoms): 15 s on 4 vCPUs (AMD EPYC).", "r²SCAN single point, 4 runs (5 atoms): from 4 s (384 k-points, light settings) to 11 s (972 k-points) on 4 vCPUs (AMD EPYC), summing to 31 s.", "r²SCAN relaxation (5 atoms, 450 k-points, 6 steps): 17 s on 4 vCPUs (AMD EPYC).", "r²SCAN single point with band energies (5 atoms, 450 k-points, bands at 254 k-points): 20 s on 4 vCPUs (AMD EPYC).", "Together these used 5.5 vCPU-minutes."]}}